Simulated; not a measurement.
{"series": "Metals at charge +3 in amorphous TiSi₂O₆", "what_changes": "the metal", "about": "These values are gathered from the members' own records, and the series may have further members that aren't given here. A pair of members is compared in the methods that have both. The methods disagree on it if two put it in opposite orders, each by more than any stated margin, and it's otherwise too close to tell if one is within that margin. Signs are counted likewise. A percentage is null where the mean size is within the margin. Agreement between methods doesn't show that they're right.", "quantities": [{"quantity": "the barrier to moving 10 Å from the lowest site, in eV", "methods_and_checks": ["Plane-wave PAW DFT, at Γ, as means over one to four periodic amorphous cells. The cells were quenched by a learned potential, or built by bond switching with an assumed chemistry and annealed by one, and then relaxed by DFT. r²SCAN found the structures. The other methods are single points at its lowest sites and its one or two highest tops, and may themselves prefer others. DD-PBE0 is PBE0 with 1/ε∞ of exact exchange. The guest is one added atom, and a charge is the whole cell's. The barriers missed their check, as singly charged ions' barriers in SiO₂ and As₂Se₃ were about a quarter too low, and most other films and charges are unchecked. Cells scatter by about 20%, and barriers over 2.8 eV are usually too high, as lower chains are missed."], "members": [{"member": "Al", "note": "r²SCAN's cells give 3.17 and 2.11.", "PBEsol": 2.36, "HSE06": 2.67, "DD-PBE0": 2.83}, {"member": "Sc", "note": "r²SCAN's cells give 2.84 and 2.12. Some have doubts on their state or path.", "r²SCAN": 2.48, "r²SCAN+rVV10": 2.5, "PBEsol": 2.29, "HSE06": 2.46, "DD-PBE0": 2.56}, {"member": "Ti", "note": "r²SCAN's cells give 2.94 and 2.22. Some have doubts on their state or path.", "r²SCAN": 2.58, "r²SCAN+rVV10": 2.59, "PBEsol": 2.55, "HSE06": 2.6, "DD-PBE0": 2.82}, {"member": "Y", "note": "r²SCAN's cells give 2.77 and 1.76.", "r²SCAN": 2.26, "r²SCAN+rVV10": 2.27, "PBEsol": 2.09, "HSE06": 2.24, "DD-PBE0": 2.33}, {"member": "Nb", "note": "r²SCAN's cells give 3.53 and 2.62. Some have doubts on their state or path.", "r²SCAN": 3.07, "r²SCAN+rVV10": 3.1, "PBEsol": 3.13, "HSE06": 3.1, "DD-PBE0": 3.38}, {"member": "Sb", "note": "r²SCAN's cells give 2.60 and 3.33. Some have doubts on their state or path.", "r²SCAN": 2.97, "r²SCAN+rVV10": 2.96, "HSE06": 2.94, "DD-PBE0": 2.99}, {"member": "La", "note": "r²SCAN's cells give 2.83 and 2.22. Some have doubts on their state or path.", "r²SCAN": 2.53, "r²SCAN+rVV10": 2.54, "PBEsol": 2.43, "HSE06": 2.57, "DD-PBE0": 2.67}, {"member": "Bi", "note": "r²SCAN's cells give 2.58 and 2.10.", "r²SCAN": 2.34, "r²SCAN+rVV10": 2.35, "PBEsol": 2.08, "HSE06": 2.35, "DD-PBE0": 2.46}]}]}